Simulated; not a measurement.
{"formula": "RbLi2BiCl6", "space_group": "R-3", "property": "band gap under pressure", "method": {"name": "r²SCAN+rVV10, from cells of slightly less and more volume with the shape and atoms relaxed, at 0 K", "program": "dft", "known_error": "In our tests of r²SCAN on nine mostly stiff crystals without moments, the gap's dE/d ln V was on average 1.0 eV from the measured one and its dE/dP 7 meV per GPa, though a soft crystal's error per GPa can be many times that."}, "notes": ["The slopes leave out spin–orbit coupling, which can change them.", "The remaining notes are on the crystal's structure and ground state.", "Without spin–orbit coupling, the gap in r²SCAN+rVV10 of a compound of Pb, Bi or Po can be far wider than the real one, as it is in PbTe and Bi₂Te₃.", "With spin–orbit coupling a gap in r²SCAN+rVV10 is usually too narrow, so it needn't be nearer the real one than the gap without."], "caution": "Some of these results are doubtful; see the notes after them.", "values": {"gap_slope_with_pressure_meV_per_GPa": 27.6, "gap_slope_with_log_volume_eV": -0.46, "least_direct_gap_slope_with_log_volume_eV": -0.33, "hydrostatic_bulk_modulus_GPa": 16.5}, "structure": {"cell": {"a": 6.576, "c": 23.436}, "sites": [["Rb", "3a", 0, 0, 0], ["Li", "6c", 0, 0, 0.171], ["Bi", "3b", 0, 0, 0.5], ["Cl", "18f", 0.0018, 0.349, 0.438]], "relaxed_in": "r²SCAN+rVV10", "starting_structure": "a calculated one from the Alexandria database"}, "ground_state": {"method": "r²SCAN+rVV10", "program": "dft", "energy_above_hull_meV_per_atom": 35, "band_gap_eV": 4.24, "band_gap_with_spin_orbit_eV": 3.33, "magnetic_order": "none"}, "notes_on_the_results": {"notes": ["With 2% less and more volume (steps of 0.02 in ln V), and the shape and atoms relaxed, the pressure changes by +0.35 and −0.32 GPa, which is a bulk modulus of 16.5 GPa. Each 1% of volume changes a by 0.26% and c by 0.48%.", "The r²SCAN+rVV10 gap changes by +9 meV when squeezed and by −9 meV when stretched, so dE/d ln V is −0.46 eV and dE/dP is 27.6 meV per GPa.", "The least direct gap changes by +7 meV when squeezed and by −6 meV when stretched, so its dE/d ln V is −0.33 eV and its dE/dP is 20.2 meV per GPa.", "A slope of under 1 eV in the volume is within the method's error, so even its sign is unsure."]}, "run_times": {"this_property": ["r²SCAN+rVV10 relaxation in a fixed cell, 5 runs (10 atoms, 196 k-points): from 4 s (1 step) to 10 s (5 steps) on 16 vCPUs (AMD EPYC), summing to 33 s.", "r²SCAN+rVV10 single point with band energies, 3 runs (10 atoms, 36 k-points, bands at 37 k-points): 6 to 7 s each on 4 vCPUs (AMD EPYC), summing to 20 s.", "Together these used 10 vCPU-minutes."]}}